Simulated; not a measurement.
{"formula": "VTe2", "space_group": "P6_3/mmc", "property": "magnetic ground state among collinear orders", "method": {"name": "r²SCAN+rVV10", "program": "dft", "known_error": "On metals of V to Ni other than oxides and halides in our tests, it told rightly whether a magnet has a net moment or is an antiferromagnet in 82 of 96, made strong magnets' net moments 14% too large on average, and gave moments to 13 of 22 that have no magnetic order. Its competing phases and elements may have used any of our builds. Put on one zero, their energies agreed within 0.13 meV per atom in nine of ten, but about one magnetic run in fifty ended in another state."}, "notes": ["The moments are spins alone, and a site's is that within a sphere whose radius is about 0.4 of its atom's shortest bond.", "The values with spin–orbit coupling rest on a further run, with no atom moved and the spins started along c. All the others leave it out.", "Plain r²SCAN's moments in the antiferromagnetic metals that we tested were about right where the measured ones are large, but 1 to 2 μB too high where those are about 2 μB or less. Plain r²SCAN also gives moments, small or large, to many metals that have no magnetic order."], "caution": "Some of these results are doubtful; see the notes after them.", "structure": {"cell": {"a": 3.665, "c": 13.235}, "sites": [["V", "2b", 0, 0, 0.25], ["Te", "4f", "1/3", "2/3", 0.1216]], "relaxed_in": "r²SCAN+rVV10", "starting_structure": "a calculated one from the Alexandria database"}, "values": {"magnetic_order": "antiferromagnetic", "kind_of_order_is_decided_in_this_method": true, "net_moment_μB_per_formula_unit": 0.0, "site_moments_μB": {"V": [1.36, -1.36], "Te": [0.12, -0.12]}, "with_spin_orbit": {"sizes_of_spin_moments_μB": {"V": 1.37}}, "without_it_on_the_same_k_points": {"sizes_of_spin_moments_μB": {"V": 1.36}}, "list_of_orders": [{"order": "the ground state's order (spins opposed in none of the V–V pairs at 3.64 Å and all at 6.79 Å)", "energy_meV_per_magnetic_atom": -5.9}, {"order": "spins opposed in none of the V–V pairs at 3.64 Å and half at 6.79 Å", "energy_meV_per_magnetic_atom": -2.4}, {"order": "parallel spins", "energy_meV_per_magnetic_atom": 0}, {"order": "spins opposed in 1/3 of the V–V pairs at 3.64 Å and half at 6.79 Å", "energy_meV_per_magnetic_atom": 31}]}, "ground_state": {"method": "r²SCAN+rVV10", "program": "dft", "energy_above_hull_meV_per_atom": 139}, "notes_on_the_results": {"notes": ["By their coarse meshes of k-points, the list's energies can be several meV off.", "The crystal lies 139 meV per atom above another structure of this formula, one built by analogy with a form of MnTe₂, in space group Pa-3.", "Another structure of this formula, one from the Materials Project in space group P-3m1, lies 35 meV per atom below the crystal.", "Spins are parallel out to 6.35 Å, and opposed in all of the V–V pairs at 6.62 Å and in none at 7.33 Å. The spins form alternating (001) layers, 6.6 Å apart.", "This is the lowest state found from 15 collinear starts. The list's distances and energies, per V, are from rougher runs with fewer k-points, on the structure to which parallel spins first relaxed. With the two compared states relaxed and with the full k-points, this state lies 5.3 meV per V below parallel spins. The list leaves out further states, from +95 up.", "The V ions lie on a symmetry axis and, by a rough count from the net moment, may have their d level partly filled, and no run started from a Jahn–Teller distortion that alternates from ion to ion. So r²SCAN+rVV10 could have missed a gap that needs such a distortion, or an order of the orbitals or charges."]}}